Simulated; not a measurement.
{"fragment": "N", "formula": "N", "covered_by": "CO*, 8 in the cell, or 7.8 a nm²", "face": "Ir(111)", "about": "Part of a network of reactions for the thermal atomic layer deposition of Ir on itself. The slab was cut from the crystal at rev-vdW-DF2's lattice (a = 3.859 Å), and is 11.1 Å thick, with its lowest 67% of atoms held. In rev-vdW-DF2's tests of this slab with Cl, CO and an adatom, a finer k-mesh than the energies' moved an energy of adsorption by up to 0.02 eV (1.0%), a wider cell (where the site was the same) by 0.05 eV (2.3%), and more held layers by 0.06 eV (2.9%), where the percentages are of those energies' mean size.", "method": "Plane-wave PAW DFT in our DFT code. rev-vdW-DF2 made the structures and vibrations, from starts that learned potentials proposed, and r²SCAN+rVV10, optB88-vdW and RPBE are single points on those structures. optB88-vdW is close kin to rev-vdW-DF2, so their agreement shows little. RPBE has no dispersion, so it binds large fragments too weakly, to the slab and to each other. A star marks what is adsorbed. Energies are electronic, with no zero-point energy unless they say so. PET-MAD ran with D3 dispersion. The slab is Ir96, with its lowest 64 atoms held, in a cell of 1.03 nm² by 27.5 Å, with a dipole correction. Its k-mesh is 2×2 shifted for structures and 3×3 shifted for energies, which are extrapolated from a Gaussian smearing of 0.2 eV. Each energy had a search for lower electronic states. rev-vdW-DF2's also tested for a magnet, and the other methods have spin only where it found one. In a bond or a structure the slab's atoms are marked (s) and the layer's (l), and z is from the slab's highest atom under the layer alone. Atoms count as bonded within 1.22 times the sum of their covalent radii plus 0.1 Å, and hollows of different stacking aren't told apart. Wavenumbers are with the slab held still, so by the reduced mass the stretch of a bond to one of its atoms is too low, by up to about half where that atom is much the lighter. The layer is held still too, so the stretch of a heavy atom's bond to one of its light atoms can be several times too low. The layer's copies are spectators, and whatever the equation names is added to them. Every structure has that same count, which stay whole on the slab but are arranged anew, and its energy is taken against the layer alone, as its own search arranged it, which needn't be the lowest way. What is added can squeeze the spectators into the rest of a small cell, which can cost more than on a wide face at this coverage. Only a metal atom that is added, bare or in a complex, may bond to spectators, and not if one of its ligands is their like. Any other bond to one counts as another species, and so as another step. Whether such a layer would form, or last at a process's temperature, isn't tested here.", "the_layer_alone_in_rev-vdW-DF2": {"copies_by_their_bonds": {"C to 1 Ir": 8}}, "known_errors": ["Against 9 binding energies of H, O and small molecules on Ru, Rh and Ir, derived from measurements, the mean absolute error was 0.33 eV (29% of the mean size) in rev-vdW-DF2, 0.49 (43%) in r²SCAN+rVV10, 0.33 (29%) in optB88-vdW and 0.29 (25%) in RPBE. In rev-vdW-DF2, all of them were too strong. RPBE's error is mostly that of NH₃ and two alkanes, which it binds too weakly or not at all. In rev-vdW-DF2, 7 differences between them of over 0.2 eV (0.61 on average) were 25% off, and 100% had the right sign. So rev-vdW-DF2 missed our pass mark (0.2 eV and 25%, with differences under 50% off and 85% right in sign). Trends between faces are barely tested. No measured case had a halogen, a precursor or a large ligand, or was on Mo or a compound.", "That check is of clean faces. Among spectators only two values were checked, water's binding among O on Ru and CO's barrier to burning among O on Rh (with 0.44 of a layer, against the measured 0.5), and the mean absolute error was 0.18 eV (20% of the mean size) in rev-vdW-DF2, 0.33 (37%) in r²SCAN+rVV10, 0.18 (21%) in optB88-vdW and 0.27 (30%) in RPBE. These are too few for a pass.", "A lower arrangement may exist. A fragment that is no step's reactant has seldom had such a start.", "Of 161 random states and tops on covered faces, a search twice as long from another seed found one lower by over 0.1 eV for 29 (18%), by 1.12 eV at most, and only a higher one for 25. It found one for 1 of the 2 that had none.", "In 14 random cases with no spin in the narrower cells, VASP's r²SCAN+rVV10 gave the saddles' heights over their two ends within 0.008 eV of this program's on average (1.0% of their mean size), and 0.04 eV at worst."], "search": "The learned potential PET-MAD relaxed 72 starts, and then 32 changes to the lowest. Some were set aside, as it bonded to a spectator (4 starts); a spectator broke up (2 starts). Another learned potential relaxed the lowest again. DFT relaxed 4 of the proposed structures.", "reaction": "NH3(g) → N* + 1.5 H2(g)", "its_energy_eV": {"covered": {"rev-vdW-DF2": 0.88, "r²SCAN+rVV10": 0.92, "optB88-vdW": 0.91, "RPBE": 1.44, "range": "0.56 eV, 54% of their mean size (0.04 eV without RPBE)", "signs": "agree"}, "clean": {"rev-vdW-DF2": 0.49, "r²SCAN+rVV10": 0.52, "optB88-vdW": 0.51, "RPBE": 0.91}}, "rise_from_the_clean_face_eV": {"rev-vdW-DF2": 0.39, "r²SCAN+rVV10": 0.4, "optB88-vdW": 0.39, "RPBE": 0.54, "range": "0.15 eV, 35% of their mean size (0.01 eV without RPBE)", "signs": "agree"}, "in_rev-vdW-DF2": {"bonded": "N to 3 Ir", "bonded_on_the_clean_face": "N to 3 Ir", "bonds_to_the_slab_Å": {"N1–Ir(s)": [1.95, 1.96, 1.96]}, "bader_charge_e": -0.74, "work_function_eV": {"the_layer_alone": 6.23, "with_it": 6.22}, "wavenumbers_cm-1": "473 484 553", "to_the_nearest_spectators_Å": ["N1–C(l) 3.11", "N1–C(l) 3.15", "N1–C(l) 3.34"], "structure_Å": "N1 0.00 0.00 0.90; Ir(s) 1.40 -0.80 -0.22; Ir(s) -0.02 1.61 -0.22; Ir(s) -1.40 -0.79 -0.19; C(l) 0.14 -2.97 1.80; C(l) 2.77 1.21 1.80; C(l) -2.65 1.81 1.82"}, "run_times": ["a search for a fragment's layers with the learned potential PET-MAD (136 atoms): 3,047 s on 16 vCPUs (AMD EPYC).", "anneals by molecular dynamics, and relaxations with a learned potential, and not DFT (112 atoms): 83 s on one shared H100.", "relaxations with a learned potential, and not DFT, 2 runs (112 to 113 atoms): 1 to 2 s each on one shared H100.", "rev-vdW-DF2 relaxation of a slab in our DFT code, 9 runs (112 to 113 atoms): 79 to 337 s each on 16 vCPUs (AMD EPYC, Intel Xeon).", "rev-vdW-DF2 single point on a slab in our DFT code, with a search for lower electronic states, 3 runs (112 to 113 atoms): 47 to 798 s each on 16 vCPUs (AMD EPYC).", "a search for a fragment's poses with the learned potential PET-MAD (97 atoms): 43 s on 16 vCPUs (AMD EPYC).", "a search for a fragment's poses among spectators with the learned potential PET-MAD (113 atoms): 271 s on 16 vCPUs (AMD EPYC).", "r²SCAN+rVV10 single point on a slab in our DFT code, with a search for lower electronic states, 2 runs (112 to 113 atoms): 234 to 358 s each on 16 vCPUs (AMD EPYC).", "optB88-vdW single point on a slab in our DFT code, with a search for lower electronic states, 2 runs (112 to 113 atoms): 72 to 78 s each on 16 vCPUs (AMD EPYC).", "RPBE single point on a slab in our DFT code, with a search for lower electronic states, 2 runs (112 to 113 atoms): 49 to 157 s each on 16 vCPUs (AMD EPYC, Intel Xeon).", "rev-vdW-DF2 force constants of an adsorbate by finite differences in our DFT code (113 atoms): 582 s on 16 vCPUs (Intel Xeon)."]}